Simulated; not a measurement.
{"formula": "CrAs", "space_group": "P6_3/mmc", "property": "phonon-limited electrical resistivity", "method": {"name": "Harmonic phonons and their coupling to each spin's electrons by linear response in PBEsol, without spin–orbit coupling, and then the Boltzmann equation with the spins held in the ground state's order, whose result our own script scales to the converged plasma energies", "program": "dft", "known_error": "It leaves out magnons and disorder of the spins, and in our tests it gave 0.24 to 0.79 times the measured resistivities of seven magnets that are ordered at 300 K, and Fe's current a polarisation of 21%, against 77% measured in a film (arXiv:2412.20531)."}, "notes": ["The mesh of phonons stands for a supercell 11 Å wide.", "The resistivity that is given without an axis is the inverse of the conductivity's mean over directions, any mean free path is a mean too, and each plasma energy a root mean square.", "Magnons and disorder of the spins are left out. They add to the resistivity and mix the two spins' currents, the more so the nearer the ordering temperature is, which isn't calculated here.", "A magnet's phonons are interpolated plainly, with no correction from the mesh for the Fermi surface, which can put λ a fifth or more off.", "These numbers are for spins that are held in order, which can itself make directions differ. If the real crystal orders only below 300 K, or not at all, then at 300 K its current isn't polarised, and any disordered moments may scatter more than the phonons do.", "It's in PBEsol since the DFT code's linear response in r²SCAN doesn't take magnets.", "The remaining notes are on the crystal's structure and ground state.", "r²SCAN can give a metal moments that are too large, or that the real one lacks, and can choose the wrong order.", "r²SCAN's large moments on Cr made several metals' volumes over 5% too large in our tests."], "caution": "Some of these results are doubtful; see the notes after them.", "values": {"resistivity_300K_microohm_cm": 55, "principal_resistivity_300K_microohm_cm": [51, 56, 58], "current_weighted_mean_free_path_300K_nm": 6.9, "size_of_the_currents_spin_polarisation_percent": 0, "carriers_by_spin": {"each": {"plasma_energy_eV": 1.8, "states_at_fermi_level_per_eV_per_atom": 0.19, "electron_phonon_coupling_lambda": 0.29, "transport_electron_phonon_coupling": 0.35}}}, "structure": {"cell": {"a": 3.759, "c": 5.46}, "sites": [["Cr", "2a", 0, 0, 0], ["As", "2c", "1/3", "2/3", 0.25]], "relaxed_in": "r²SCAN", "starting_structure": "a measured one from the Crystallography Open Database"}, "ground_state": {"method": "r²SCAN", "program": "dft", "energy_above_hull_meV_per_atom": 0, "magnetic_order": "antiferromagnetic"}, "notes_on_the_results": {"notes": ["The values aren't for the structure given, but for the one to which it relaxes again in PBEsol, where its volume is 7.7% smaller and its cell's proportions change by 5%. The moments within its atoms' spheres are 24% below the ground state's.", "The two spins conduct alike along every direction, so the current isn't polarised.", "Any mean free path isn't scaled to the converged plasma energies, and its convergence wasn't checked. With an eighth of the points on the mesh for the Fermi surface, the resistivity differs by up to 8%. For any spin that carries much of the current, the full mesh's density of states is within 3% of the converged one. The phonons' own mesh wasn't refined. At q = (0.25, 0.25, 0), q = (0.25, 0.25, 0.5), q = (0.25, −0.25, 0), q = (0.25, −0.25, 0.5), q = (0.5, 0, 0) and q = (0.5, 0, 0.5) in the reciprocal axes of the cell that is given, where a distortion would double the magnetic cell, the phonons are merely interpolated, so an instability there could be missed.", "The remaining notes are on the crystal's structure and ground state.", "Its volume ends 7% larger than in the measured structure from which it began, which is beyond the usual error.", "The crystal's relaxation began in space group Pnma with 8 atoms in the primitive cell, and ended within 0.03 Å of the higher symmetry of space group P6_3/mmc."]}, "run_times": {"this_property": ["PBEsol single point (8 atoms, 72 k-points, spin-polarised): 8 s on 4 vCPUs (AMD EPYC).", "PBEsol single point (8 atoms, 700 k-points, spin-polarised): 14 s on 16 vCPUs (AMD EPYC).", "PBEsol relaxation (8 atoms, 280 k-points, spin-polarised, 6 steps): 13 s on 16 vCPUs (AMD EPYC).", "PBEsol DFPT electron–phonon coupling with its ground state and Boltzmann resistivity (8 atoms, 324 k-points, 12-point q-mesh, 6,144-point fine k- and q-mesh, spin-polarised): 32 min on 60 vCPUs (Intel Xeon).", "Together these used 33 vCPU-hours."]}}